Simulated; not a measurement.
{"formula": "InSiTe", "space_group": "R-3m", "property": "point defect", "of": {"defect": "Br on Te's site"}, "method": {"name": "DD-RSH-CAM supercell at one k-point, with the atoms held where r²SCAN+rVV10 left them after a search in PBEsol, and corrected for its size", "program": "VASP 6.6.1, with our DFT code for the band gap and the permittivities, and pydefect 0.10.1 for the correction", "known_error": "Seventeen donors' levels were 0.19 eV from measured ones on average, but the six deeper than 0.1 eV were 0.4 off and the worst 1.7."}, "notes": ["Charges from +1 to −1 were calculated, in a supercell of 48 atoms whose images lie 10.9 Å apart. There, at one mean-value k-point, away from Γ, VASP relaxed eleven defect structures with PBEsol, and then, with r²SCAN+rVV10, the best at each charge that the defect held. A relaxation stops, often at its first step in the second functional, once it is predicted to gain under 4 meV more in the first or 8 meV in the second, and that gain is counted. One that runs out of steps may have up to 50 meV left. The size correction (after Kumagai and Oba) uses a static permittivity of 9.0 to 12.2 by axis.", "Only the nearest neighbours are listed, so longer bonds may be left out.", "A shallow level's depth isn't the hybrid's own, since the model takes its mass and permittivity from the study in r²SCAN.", "The remaining notes are on the crystal's structure and ground state.", "Without spin–orbit coupling, a narrow gap in r²SCAN+rVV10 of a compound of Sb, Te, Hg or Tl can be too wide as well as too narrow.", "With spin–orbit coupling a gap in r²SCAN+rVV10 is usually too narrow, so it needn't be nearer the real one than the gap without."], "caution": "The crystal's structure or ground state is in some doubt; see the notes after the results.", "structure": {"cell": {"a": 4.104, "c": 36.788}, "sites": [["In", "6c", 0, 0, 0.2463], ["Si", "6c", 0, 0, 0.1761], ["Te", "6c", 0, 0, 0.3799]], "relaxed_in": "r²SCAN+rVV10", "starting_structure": "a guess, made by putting other elements into a structure that a learned potential had relaxed, and scaling its cell"}, "values": {"host_band_gap_eV": 0.92, "stable_charges": [1, 0], "transition_levels": [{"charges": "+1/0", "above_valence_band_eV": 0.9, "below_conduction_band_eV": 0.02, "kind": "shallow donor"}]}, "ground_state": {"method": "r²SCAN+rVV10", "program": "our DFT code", "energy_above_hull_meV_per_atom": 100, "magnetic_order": "none"}, "notes_on_the_results": {"notes": ["VASP then ran DD-RSH-CAM on two of the defect's structures and on the perfect cell, with the atoms held. Those are the states that were stable in r²SCAN or might become so, and the hybrid hasn't tested any other charge. The valence-band top is the perfect cell's highest level, moved by r²SCAN's step from its k-point to the true top, and the gap of 0.9 eV is DD-RSH-CAM's by our DFT code. These values leave out spin–orbit coupling, which narrows the ground state's gap by 0.11 eV. DD-RSH-CAM's share of exact exchange falls from 100% at short range to 10% at long range, which is the inverse of the crystal's electronic permittivity, and is half way between at 0.4 Å.", "As the Fermi level rises through the gap, the defect's charge goes from +1 to 0. (+1/0) is shallow: no deeper state of its electron was found, and a hydrogen-like model with a calculated band mass of 0.16 free-electron masses binds it by roughly 0.018 eV. No negative state was found to be stable in the gap (though −1 misses by only 0.02 eV).", "Counting from the valence-band top, the study from r²SCAN+rVV10's energies, in HSE06's gap of 0.9 eV, has (+1/−1) at 0.79 eV. That puts (+1/−1) 0.11 eV below HSE06's conduction-band bottom.", "At a charge of +1, it has 3 In at 2.80 Å, where Te had 3 In at 2.80 Å, and lies 0.4 Å off the site.", "The remaining notes are on the crystal's structure and ground state.", "The crystal's relaxation moved far from the starting structure."]}, "run_times": {"this_property": ["Our DFT code, r²SCAN DFPT permittivity and Born charges with their ground state (6 atoms, 256 k-points, further k-points of its own for the field's response): 61 s on 16 vCPUs (AMD EPYC).", "Our DFT code, RPA@r²SCAN dielectric matrix at one q-point with its ground state (6 atoms, 4 k-points, 746 empty bands, 150 eV screening cutoff): 8 s on 16 vCPUs (AMD EPYC).", "Our DFT code, DD-RSH-CAM single point (6 atoms, 100 k-points): 37 s on 16 vCPUs (AMD EPYC).", "Our DFT code, DD-RSH-CAM's screened stand-in single point with band energies (6 atoms, 100 k-points, bands at 1 k-point): 41 s on 16 vCPUs (AMD EPYC).", "Our DFT code, r²SCAN single point, 2 runs (6 atoms): 5 s (256 k-points) and 7 s (64 k-points) on 4 vCPUs (AMD EPYC).", "Our DFT code, r²SCAN single point with band energies, 2 runs (6 atoms, 128 k-points): 5 s (bands at 3 k-points) and 8 s (bands at 89 k-points) on 4 vCPUs (AMD EPYC).", "Our DFT code, HSE06 single point with band energies (6 atoms, 100 k-points, bands at 1 k-point): 41 s on 16 vCPUs (AMD EPYC).", "Our DFT code, r²SCAN single point with band energies (6 atoms, 98 k-points, bands at 4 k-points): 6 s on 4 vCPUs (AMD EPYC).", "Our DFT code, r²SCAN DFPT Γ-point phonons, permittivity and Born charges with their ground state (6 atoms, 256 k-points, further k-points of its own for the field's response): 70 s on 16 vCPUs (AMD EPYC).", "pydefect, finite-size charge corrections, 13 runs: 2 to 4 s each on 4 vCPUs, summing to 37 s.", "Its runs, timed or not, include those on the perfect crystal, and the semilocal search for the defect's structures."]}}